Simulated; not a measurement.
{"film": "amorphous In–Ga oxide (In:Ga = 2:1)", "defect": "one added H", "series": "Added H atoms in amorphous In–Ga oxide (In:Ga = 2:1), from site to site", "method": "Plane-wave PAW DFT in our DFT code, at the one k-point (¼, ¼, ¼) and at the film's own fixed lattice. r²SCAN found the structures, with the middle of a smooth cutoff at 330 eV in the searches and then at 540 eV. HSE06, DD-PBE0 and HISS are single points at those structures, at 510 eV. DD-PBE0 has 1/ε∞ = 0.259 of exact exchange, by the film's calculated ε∞, and HISS is a double range-separated hybrid. An even number of electrons was relaxed without spin, and then tested for a lower magnetic state in r²SCAN, but in the hybrids only at saddles with a narrow gap. \"HSE06, relaxed\" is no single point, but has each structure converged again in HSE06. At each charge DFT relaxed starting structures about the site, and for a full shell that stayed there a learned potential proposed more. The lowest form at the site was taken, which needn't be the lowest in the cell. Where hops were searched, it then settled, step by step, into any lower minimum that it reaches with its electrons kept, either over less than 0.2 eV or, if that minimum is no hop away, by a way no higher than its lowest hop. Values are for the settled form unless they say otherwise. H was searched throughout one sphere, of radius 3.5 Å about an O, so its forms lie at different places. At +1 it's a hydroxyl. At −1 it was searched as H⁻ on metal, and separately as a hydroxyl beside two electrons that metals trap within 4.2 Å of the H, and a level takes the lower of those in each method unless it says otherwise. That second search mostly began by drawing two metals together as the O between them made way. It had no learned potential, hops or settling, so how fast its form arises is unknown, and charge 0 wasn't started from it. A formation energy has the Fermi level at the conduction edge, counts O from ½O₂ and H from ½H₂ at rest, and has Kumagai and Oba's correction for a charge's images. A level (q/q′) is the Fermi level at which those charges tie. Levels are counted from the same method's conduction edge in the perfect cell, with its atoms at rest, so a negative one is in the gap and a positive one in the band. That edge is at Γ, from a 2×2×2 mesh. Electrons that spread over more than a quarter of the atoms are the band's, and give no value. Atoms' shares and charges, lengths and harmonic wavenumbers are r²SCAN's. A free energy adds the ideal gas and three modes for each atom that comes or goes, and no other change in the film's vibrations or edges. To see whether the glass itself had relaxed, each full shell's form was undone, with any missing O put back in the best of up to 25 holes. A form one hop away wasn't, and may include such a gain. It's the end of one of the lowest few hops, and others may end lower. In, Ga and Zn count as bonded to O within 2.65, 2.35 and 2.5 Å, and to H within 2.45, 2.2 and 2.25. A bond to O is broken or made if it passes that by 0.15 Å on both sides. Coordinates are in Å from the O, the vacant site, the H or the middle of two H.", "film's_making": "The film is modelled by 8 cubic, periodic and stoichiometric cells of 180 atoms, with no surface and no hydrogen of their own. A learned potential cooled each from a melt, at 10 K/ps from 1,900 to 700 K, at no pressure. r²SCAN relaxed the cells to zero pressure, though a cube keeps a shear stress of about 1 GPa, and aged them: it put a vacancy (neutral, and +2) or a proton at each O, or a hydride beside each metal atom, relaxed, undid that and relaxed again, and kept any form that was over 0.04 eV lower with no O–O or metal–metal bond. A wider search can still find lower ones. A sputtered or ALD film isn't made so, and its structure may differ.", "known_errors": "At 34 sites r²SCAN's search was repeated with twice the effort and another seed. Of their 60 forms, 49 kept their energy within 0.05 eV. Seven came out lower, by up to 0.4 eV (about 30% of r²SCAN's gap), and four higher, by up to 0.75. Forms in five compositions were relaxed again in cells eight times as large, in r²SCAN at the lower cutoff and with no new search. Some bare vacancies then gave their electrons to the band, and fell by 0.4 to 1.5 eV (30% of r²SCAN's gap or more), so the small cell can hold forms that a film wouldn't. They were all three neutral ones whose filled level lay within 0.3 eV of the conduction edge, three of 13 from there to 0.7, and seven of nine at +1 within 0.6, but none of 13 deeper forms. With electrons kept at the defect, 39 levels moved by 0.05 eV (root mean square; 4% of that gap), and 81 formation energies by 0.06, but 20 others, in which more than five atoms move over 0.5 Å, by 0.18 (15%). At the same structures, 16 r²SCAN levels differed in VASP by 0.04 eV, and 40 formation energies by 0.07 (root mean squares; 3 and 5% of the gap). From each method's conduction edge, 29 levels lay on average 0.57 eV higher in r²SCAN than in the RPA with G₀W₀'s edge, and 0.40 higher in HSE06 (19 and 14% of G₀W₀'s gap). DD-PBE0's and HISS's differed from the RPA's by 2 and 5% of it (root mean squares), though their gaps are 17% wider. Those tests were made before the hydroxyl was searched at −1. With about twice the starts its energy stayed within 0.05 eV at 17 of 24 sites, fell at six, by up to 0.3 eV (about 25% of r²SCAN's gap), and rose at one, by 0.4. A site then also starts from the whole cell's other minima, which lowered about one in eight, by a median of 0.3 eV and up to 1.2. Others may be missed by as much. In cells eight times as large, 20 forms with two electrons trapped beside one H were relaxed again too. Five of the nine whose filled level lay over r²SCAN's conduction edge or within 0.3 eV of it gave them to the band, but none of 11 deeper ones. With their electrons kept, their levels moved by 0.05 eV (root mean square; 3% of r²SCAN's gap). With the hydroxyl, 13 r²SCAN levels differed in VASP by 0.02 eV (2% of the gap), and 11 lay on average 0.57 eV over the RPA's, HSE06's 0.36 over, DD-PBE0's 0.04 under and HISS's 0.06 over (19, 12, 1 and 2% of G₀W₀'s gap). The correction for images puts its whole charge at the H, which by a model of two point charges lowers its level by about 0.02 eV.", "lab_check": "We found no measured thermodynamic level or formation energy of this defect in an amorphous film, so those and their trends with composition are unchecked. r²SCAN and HSE06 make H a shallow donor in crystalline ZnO, In₂O₃ and β-Ga₂O₃, as H or muonium is observed to be, while DD-PBE0 and HISS put its (+1/−1) level 0.3 eV under β-Ga₂O₃'s conduction edge. In dense amorphous InGaZnO₄ each method makes the lowest H⁺ stabler than the lowest H⁻ up to the conduction edge, in all eight cells, and in HSE06 no neutral atom was stable at any of 58 sites, as measured carriers and muons imply. A hydroxyl beside two trapped electrons, which was searched after that check, is stabler than the cell's lowest H⁺ at the edge in one of them in DD-PBE0 and HISS, and in none in r²SCAN or HSE06. With no bar set, H⁻'s filled level there (at the 50 or so sites where it stood out from the valence band) was on average 27% shallower in HSE06 than a measured state that grows with H but may be OH's, and 3 to 6% deeper in HISS and DD-PBE0. Five of hydrogen's harmonic wavenumbers in crystalline ZnO and In₂O₃ were 5.3% from measured ones in r²SCAN (root mean square, with the stretches' anharmonicity taken out), which just misses our bar of 5%. HSE06's gap of amorphous InGaZnO₄ is 21% under measured ones, and DD-PBE0's and HISS's are 8 to 9% over.", "cell": {"atoms": "In48 Ga24 O108", "side_Å": 13.19, "film's_density_g/cm³": 6.44}, "site": "cell 3, site 81, an O that was chosen at random, apart from its cell's others", "cell's_gap_eV": {"r²SCAN": 1.37, "HSE06": 2.39, "DD-PBE0": 3.17, "HISS": 3.37, "HSE06, relaxed": 2.44}, "calculated_static_permittivity_in_the_correction": 14.8, "charges": [{"charge": "+1", "starting_structures": "58, of which 13 went to another place or bonding", "hydrogen_is": "a hydroxyl", "hydrogen": [{"nearest_O_Å": 0.969, "next_O_Å": 2.3, "between_those_O_Å": 2.66, "nearest_O's_metals": "In at 2.03 Å (4 O), In at 2.17 Å (6 O)", "Bader_charge_e": 0.58}], "from_the_chosen_site_Å": 2.54, "film's_change": {"furthest_move": "Ga by 1.24 Å", "move_over_0.5_Å": "2 Ga, 5 O and 1 In", "bonds_broken": "3 In–O and 3 Ga–O", "bonds_made": "2 In–O and 4 Ga–O"}, "atoms_within_3.5_Å_xyz": "H 0.00 0.00 0.00; O 0.91 0.17 0.29; O 0.33 -0.59 -2.20; O -1.55 1.11 1.31; In 1.92 -1.20 -0.81; In 0.35 1.90 1.47; O -0.45 2.42 -0.72; O -0.50 -2.68 0.29; O 0.09 -0.75 2.64; In 0.35 1.43 -2.58; Ga 0.40 -2.40 1.90; Ga -1.71 -0.20 2.62; Ga -2.32 -2.45 0.18; In -2.56 2.29 -0.24", "H's_wavenumbers_cm⁻¹": [3684, 1088, 611], "formation_energy_eV": {"r²SCAN": -1.41, "HSE06": -1.33, "DD-PBE0": -1.01, "HISS": -1.08, "HSE06, relaxed": -1.28}, "of_which_the_images'_correction_in_r²SCAN_eV": 0.07}, {"charge": "0", "searched_without": "any start from the hydroxyl beside trapped electrons, which with one electron may be a form too, and the lowest", "starting_structures": "2, of which 2 gave electrons to the conduction band", "no_form": "r²SCAN found none here, and the hybrids weren't tried."}, {"charge": "−1", "searched_as": "H⁻ on metal", "starting_structures": "45, of which 6 went to another place or bonding and 11 gave electrons to the conduction band", "hydrogen_is": "H on metal", "hydrogen": [{"nearest_O_Å": 2.219, "its_metals": "In at 1.78 Å (4 O), In at 2.00 Å (4 O)", "Bader_charge_e": -0.41}], "from_the_chosen_site_Å": 2.43, "film's_change": {"furthest_move": "O by 1.06 Å", "move_over_0.5_Å": "6 O, 2 Ga and 2 In", "bonds_broken": "3 In–O and 2 Ga–O", "bonds_made": "2 In–O and 3 Ga–O"}, "atoms_within_3.5_Å_xyz": "H 0.00 0.00 0.00; In 0.80 -0.46 -1.52; In -0.35 1.96 0.20; O -0.86 -0.18 2.04; Ga -0.64 -1.87 1.35; O 1.06 1.88 -1.52; O 1.19 -2.06 1.28; O -1.61 -2.21 -0.20; O 2.71 0.59 0.23; O -0.84 0.10 -2.72; O -2.34 1.61 0.60; O 0.94 -2.55 -1.82; Ga -2.65 0.43 2.00; O 1.24 2.96 1.15", "H's_wavenumbers_cm⁻¹": [1627, 1017, 576], "highest_filled_Kohn–Sham_level_with_over_8%_on_H,_where_near_or_over_the_valence_edge_eV": {"r²SCAN": -1.14, "HSE06": -2.04, "DD-PBE0": -2.81, "HISS": -2.92, "HSE06, relaxed": -2.13}, "formation_energy_eV": {"r²SCAN": 1.19, "HSE06": 1.03, "DD-PBE0": 0.68, "HISS": 0.63, "HSE06, relaxed": 1.0}, "of_which_the_images'_correction_in_r²SCAN_eV": 0.09}, {"charge": "−1", "searched_as": "a hydroxyl beside two trapped electrons", "starting_structures": "100, of which 57 gave electrons to the conduction band, 8 went to another place or bonding and 2 trapped their charge elsewhere in the film", "hydrogen_is": "a hydroxyl", "hydrogen": [{"nearest_O_Å": 0.977, "next_O_Å": 1.98, "between_those_O_Å": 2.9, "nearest_O's_metals": "Ga at 2.02 Å (5 O), In at 2.14 Å (4 O), In at 2.48 Å (6 O)", "Bader_charge_e": 0.6}], "trapped_electrons": {"of_the_highest_filled_level": "In with 4 O has 18% (and gains 0.62 e), In with 4 O has 16% (and gains 0.50 e)", "closest_of_those_metals": "In–In at 2.76 Å, against 3.42 in the perfect film"}, "from_the_chosen_site_Å": 3.2, "film's_change": {"furthest_move": "O by 2.11 Å", "move_over_0.5_Å": "4 O and 4 In", "bonds_broken": "4 In–O and 1 Ga–O", "bonds_made": "3 In–O and 1 Ga–O"}, "atoms_within_3.5_Å_xyz": "H 0.00 0.00 0.00; O -0.49 -0.76 -0.37; O 1.36 1.44 -0.01; Ga -1.96 -1.25 0.93; In -0.92 -0.14 -2.37; O -0.78 1.93 -1.56; O -0.37 -1.78 1.95; O -2.22 0.55 1.49; In 2.90 0.01 -0.02; In 0.66 -2.84 0.34; Ga 1.08 2.08 -1.77; O 2.30 -1.87 -0.53; O 1.28 0.66 -2.94; In 1.11 -0.59 3.03; In -1.83 2.73 0.30; O 0.36 1.33 3.18", "H's_wavenumbers_cm⁻¹": [3501, 1001, 824], "trapped_electrons'_Kohn–Sham_level_eV": {"r²SCAN": -0.59, "HSE06": -1.19, "DD-PBE0": -1.91, "HISS": -1.79, "HSE06, relaxed": -1.35}, "formation_energy_eV": {"r²SCAN": 1.28, "HSE06": 1.11, "DD-PBE0": 0.78, "HISS": 0.93, "HSE06, relaxed": 1.07}, "of_which_the_images'_correction_in_r²SCAN_eV": 0.08, "relaxed_at_+1,_in_r²SCAN_at_the_lower_cutoff": {"over_the_form_given_at_+1_eV": 1.73, "film's_furthest_atom_from_its_first_place_Å": 2.1}}], "level_(+1/−1)_from_the_conduction_edge_eV": {"r²SCAN": 1.3, "HSE06": 1.18, "DD-PBE0": 0.85, "HISS": 0.85, "HSE06, relaxed": 1.14}, "that_level_with_each_form_at_−1_eV": {"searched as H⁻ on metal": {"r²SCAN": 1.3, "HSE06": 1.18, "DD-PBE0": 0.85, "HISS": 0.85, "HSE06, relaxed": 1.14}, "searched as a hydroxyl beside two trapped electrons": {"r²SCAN": 1.34, "HSE06": 1.22, "DD-PBE0": 0.9, "HISS": 1.0, "HSE06, relaxed": 1.18}}, "stable_charge_at_the_conduction_edge,_before_any_hop": {"r²SCAN": "+1", "HSE06": "+1", "DD-PBE0": "+1", "HISS": "+1", "HSE06, relaxed": "+1"}, "those_methods_agree_on_it": true, "repeats": [{"method": "Exact exchange with RPA correlation in our DFT code, on r²SCAN's orbitals, with a screening cutoff of 200 eV and at the same k-point and structures. The program warns of so coarse a mesh, but in one InGaZnO₄ cell a 2×2×2 one moved a level and two barriers by under 0.01 eV (about 1% of a barrier). The gap and the edge are G₀W₀'s, on r²SCAN, with a 2×2×2 mesh and a screening cutoff of 100 eV, and the images' correction is r²SCAN's.", "cell's_gap_eV": 2.62, "level_(+1/−1)_with_the_first_form_at_−1,_from_the_conduction_edge_eV": 0.77}], "notes": ["In the second form at −1, a start whose charge was trapped further off, and so doesn't count as this defect's, lay 0.2 eV lower in the search.", "In the second form at −1, the film doesn't go back once the defect is undone, but in r²SCAN stays 1.24 eV over where it began."], "note_on_the_runs": "A run of rough relaxations has up to four, with the time of all and the steps of the longest.", "run_times": ["rough r²SCAN relaxations of a search, in our DFT code, 20 runs (180 to 181 atoms): 47 to 575 s each on 8 vCPUs (AMD EPYC, Intel Xeon).", "relaxations with a learned potential, and not DFT, 2 runs (181 atoms): 7 s each on one shared H100.", "rough r²SCAN relaxations of a search, in our DFT code, 40 runs (180 to 181 atoms): 159 to 2,385 s each on 4 vCPUs (AMD EPYC, Intel Xeon).", "r²SCAN relaxation and single point, in our DFT code, 7 runs (180 to 181 atoms): 201 to 1,339 s each on 8 vCPUs (AMD EPYC, Intel Xeon).", "single points in HSE06, DD-PBE0, HISS, with the search for lower states, in our DFT code, 3 runs (181 atoms): 49 to 57 s each on one H100.", "HSE06 relaxation and single point, in our DFT code, 3 runs (181 atoms): 25 to 33 s each on one H100.", "r²SCAN force constants by finite differences, in our DFT code, 3 runs (181 atoms): 221 to 549 s each on 8 vCPUs (AMD EPYC).", "the molecule H₂ in each method, in our DFT code (2 atoms): 61 s on one H200.", "single point with r²SCAN, then GW, in our DFT code (180 atoms): 46 s on one H100.", "single point with r²SCAN, then the RPA, in our DFT code, 2 runs (181 atoms): 327 to 331 s each on one H100.", "single points in HSE06, DD-PBE0, HISS, with the search for lower states, in our DFT code (180 atoms): 2,782 s on 16 vCPUs (Intel Xeon).", "HSE06 relaxation and single point, in our DFT code (180 atoms): 962 s on 16 vCPUs (Intel Xeon).", "single points in r²SCAN, HSE06, DD-PBE0, HISS, with the search for lower states, in our DFT code (180 atoms): 8,134 s on 32 vCPUs (Intel Xeon).", "single points in HSE06, with the search for lower states, in our DFT code (180 atoms): 44 s on one H100."]}